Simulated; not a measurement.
{"formula": "SnW2O8", "space_group": "P2/c", "property": "orbital make-up of the electronic states", "method": {"name": "r²SCAN, with Löwdin's projections of the states", "program": "our DFT code", "known_error": "In our tests on 61 crystals, our DFT code and VASP agreed within 0.05 eV on a centre and 1 point on a share nine times in ten, but another choice of orbitals often changes a share by 10 to 60% of itself, and typically moves a centre by 0.1 eV, or by 0.3 for an early metal's d and 0.7 for a metal's p."}, "notes": ["Our DFT code projects the states on free atoms' orbitals, made orthogonal by Löwdin's method, and our own script averages over energy, so counts and shares are approximate.", "A shell's centre is the mean energy of the middle 80% of its filled states, over all its element's atoms, and its marks are the means around their 10% and 90% points. Its count includes its share of the bonds, so a formally empty shell has one too.", "What a shell has below the lowest energy that is counted, as in the 2s bands of N, O and F, is left out, so its count can be short.", "Energies are from the valence-band top, and states are counted down to −12 eV, or −17 for Sn 5s. A shell may have gaps between its marks, so its centre is a mean and needn't be a level. Weight in a distant band can pull a mark far out, and the centre too.", "The shares of the highest filled and the lowest empty state are means over any states that are degenerate with them. Those within 0.3 eV can differ, since a flatter band nearby can outweigh that state.", "The rest of the states lies in shells that aren't named, such as most elements' outer s, or in no orbital, as between the atoms. Most metals' empty p shells aren't projected on, so their neighbours' counts and shares take in part of that weight.", "These states are calculated without spin–orbit coupling, which would split Sn 5p and W 5d.", "The remaining notes are on the crystal's structure and ground state.", "In a wide-gap oxide of Ti, V, Nb, Ta, Mo or W, the gap in r²SCAN is typically 0 to 15% below the measured edge of absorption, by our tests."], "values": {"filled_shells": {"Sn 5s": {"electrons_per_atom": 0.6, "centre_eV": -6.84, "lower_mark_eV": -7.3, "upper_mark_eV": -3.8}, "Sn 5p": {"electrons_per_atom": 0.8, "centre_eV": -4.44, "lower_mark_eV": -5.6, "upper_mark_eV": -1.9}, "W 5d": {"electrons_per_atom": 3.1, "centre_eV": -3.87, "lower_mark_eV": -5.6, "upper_mark_eV": -1.9}, "O 2p": {"electrons_per_atom": 4.8, "centre_eV": -2.31, "lower_mark_eV": -5.1, "upper_mark_eV": -0.4}}, "shares_within_0.3_eV_of_the_valence_band_top_percent": {"O 2p": 98, "W 5d": 1, "the rest": 1}, "shares_within_0.3_eV_of_the_conduction_band_bottom_percent": {"W 5d": 44, "Sn 5s": 24, "O 2p": 23, "Sn 5p": 2, "the rest": 8}, "shares_of_the_highest_filled_state_percent": {"O 2p": 99, "the rest": 1}, "shares_of_the_lowest_empty_state_percent": {"W 5d": 42, "Sn 5s": 25, "O 2p": 23, "Sn 5p": 2, "the rest": 8}}, "structure": {"cell": {"a": 4.945, "b": 5.819, "c": 10.592, "beta": 117.32}, "sites": [["Sn", "2e", 0, 0.1704, 0.25], ["W", "4g", 0.2228, 0.3216, 0.9844], ["O", "4g", 0.1675, 0.3926, 0.6118], ["O", "4g", 0.2199, 0.157, 0.129], ["O", "4g", 0.2574, 0.0999, 0.8769], ["O", "4g", 0.3194, 0.3963, 0.3948]], "relaxed_in": "r²SCAN", "starting_structure": "a calculated one from the Alexandria database"}, "ground_state": {"method": "r²SCAN", "program": "our DFT code", "energy_above_hull_meV_per_atom": 67, "magnetic_order": "none"}, "run_times": {"this_property": ["Our DFT code, r²SCAN single point with density of states (22 atoms, 75 k-points, 660-point k-mesh for the density of states): 34 s on 16 vCPUs (AMD EPYC)."]}}